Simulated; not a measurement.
{"formula": "In4As3P", "space_group": "P-43m", "property": "point defect", "of": {"defect": "As on P's site"}, "method": {"name": "r²SCAN+rVV10 supercell at one k-point, searched from several starting structures in PBEsol, corrected for its size, and set against HSE06's band edges, with the energies of the states that are stable or nearly so from a larger supercell of 96 atoms", "program": "VASP 6.6.1, with our DFT code for the band edges and the permittivity, and pydefect 0.10.1 for the correction", "known_error": "This sort of defect wasn't checked systematically, but donors' levels deeper than 0.1 eV were 0.4 eV from measured ones on average, and anion vacancies' 0.6 eV; formation energies were 0.5 eV off for Schottky and Frenkel pairs, nearly all in halides, and a like calculation of neutral oxygen vacancies was 0.8 eV off; those tests had no larger supercell."}, "notes": ["Charges from +2 to −2 were calculated, in a supercell of 48 atoms whose images lie 10.4 Å apart. There, at one mean-value k-point, away from Γ, VASP relaxed 17 defect structures with PBEsol, and then, with r²SCAN+rVV10, the best at each charge that the defect held. A relaxation stops, often at its first step in the second functional, once it is predicted to gain under 4 meV more in the first or 8 meV in the second, and that gain is counted. One that runs out of steps may have up to 50 meV left. The size correction (after Kumagai and Oba) uses a static permittivity of 13.9, from our DFT code's perturbation theory with r²SCAN. That functional gives this crystal a direct gap of only 0.37 eV, so the permittivity is a rough one, from a coarse k-mesh that avoids the points of high symmetry.", "An electron that might trap itself beside it wasn't sought. Only the nearest neighbours are listed, so longer bonds may be left out."], "caution": "Some of these results are doubtful; see the notes after them.", "values": {"host_band_gap_eV": 0.65, "stable_charges": [0], "transition_levels": [], "formation_energy_with_fermi_level_at_valence_band_top_eV": {"0": 0.0}, "formation_energy_with_fermi_level_in_mid_gap_eV": 0.0, "growth_for_these_energies": {"favours_the_defect": "most", "chemical_potentials_from_elements_at_0_K_eV": {"As": -0.01, "P": 0.0}, "in_equilibrium_with": ["solid InAs from the Materials Project", "solid InP from the Materials Project"]}}, "structure": {"cell": {"a": 6.032}, "sites": [["In", "4e", 0.246, 0.246, 0.246], ["As", "3c", 0, 0.5, 0.5], ["P", "1a", 0, 0, 0]], "relaxed_in": "r²SCAN+rVV10", "starting_structure": "an ordered model of a disordered alloy, made by putting other elements into a structure from the Materials Project or the Crystallography Open Database and relaxing it with the learned potential PET-OMat"}, "ground_state": {"method": "r²SCAN+rVV10", "program": "our DFT code", "energy_above_hull_meV_per_atom": 3, "magnetic_order": "none"}, "notes_on_the_results": {"notes": ["Aligned by the mean electrostatic potential, HSE06's valence-band top lies 0.16 eV below r²SCAN+rVV10's, and its conduction-band bottom 0.14 eV above r²SCAN+rVV10's, whose gap is 0.35 eV with the supercell's settings. Unless it is said below, a deep level stays put while those edges move, so its depth changes by that edge's shift.", "With r²SCAN+rVV10, VASP also relaxed the states that are stable or nearly so in a larger supercell, of 96 atoms whose images lie 14.8 Å apart, and corrected them likewise. That changed their energies by 0.00 eV at 0. The results include those changes, while the structures and any other state's energy are the first cell's. Counting from the valence-band top, the first cell alone gave no level in the gap.", "The defect is neutral at every Fermi level, with no level in the gap.", "At a charge of 0, it has 4 In at 2.63 Å, where P had 4 In at 2.57 Å.", "These energies put the crystal 3 meV per atom above its competing phases of other formulas, which is within the functional's error, so it is taken as level with them, which narrows the chemical potentials' range or fixes them.", "With the Fermi level at the valence-band top, the formation energy is 1.89 eV at a charge of +2. By these runs that charge is never stable, and in a larger cell the defect may not keep it.", "Another form of this crystal is 1 meV per atom lower, so this one may be unstable to a distortion that this supercell can't hold.", "The remaining notes are on the crystal's structure and ground state.", "In r²SCAN+rVV10, a gap as narrow as this crystal's is often half the real one, or less."]}, "run_times": {"this_property": ["Our DFT code, r²SCAN single point, 2 runs (8 atoms): 6 s (54 k-points) and 9 s (256 k-points) on 4 vCPUs (AMD EPYC).", "Our DFT code, r²SCAN single point with band energies, 4 runs (8 atoms, 5×5×5 k-mesh): from 6 s (bands at 2 k-points) to 11 s (bands at 4 k-points) on 4 vCPUs (AMD EPYC), summing to 37 s.", "Our DFT code, HSE06 single point with band energies (8 atoms, 5×5×5 k-mesh, bands at 2 k-points): 53 s on 16 vCPUs (AMD EPYC).", "Our DFT code, r²SCAN DFPT permittivity and Born charges with their ground state (8 atoms, 54 k-points): 2.2 min on 4 vCPUs (AMD EPYC).", "Our DFT code, r²SCAN DFPT Γ-point phonons with their ground state (8 atoms, 54 k-points): 11 min on 4 vCPUs (AMD EPYC).", "pydefect, finite-size charge corrections, 15 runs: 1 to 2 s each on 4 vCPUs (AMD EPYC), summing to 28 s.", "Its runs, timed or not, include those on the perfect crystal, and any on an element, but not those behind its hull of competing phases."]}}